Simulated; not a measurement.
{"formula": "Y3PtGa3", "space_group": "C2/m", "property": "orbital make-up of the electronic states", "method": {"name": "r²SCAN, with Löwdin's projections of the states", "program": "our DFT code", "known_error": "In our tests on 61 crystals, our DFT code and VASP agreed within 0.05 eV on a centre and 1 point on a share nine times in ten, but another choice of orbitals often changes a share by 10 to 60% of itself, and typically moves a centre by 0.1 eV, or by 0.3 for an early metal's d and 0.7 for a metal's p."}, "notes": ["Our DFT code projects the states on free atoms' orbitals, made orthogonal by Löwdin's method, and our own script averages over energy, so counts and shares are approximate.", "A shell's centre is the mean energy of the middle 80% of its filled states, over all its element's atoms, and its marks are the means around their 10% and 90% points. Its count includes its share of the bonds, so a formally empty shell has one too.", "Energies are from the Fermi level, and states are counted down to −12 eV, or −17 for Y 4d, Ga 4s and Ga 4p. A shell may have gaps between its marks, so its centre is a mean and needn't be a level. Weight in a distant band can pull a mark far out, and the centre too.", "Densities of states are of both spins, and are converged to about 5%, except beside narrow peaks and in dips. Those at the Fermi level are averaged over about 0.1 eV, so beside a steep edge they take in its tail.", "The rest of the states lies in shells that aren't named, such as most elements' outer s, or in no orbital, as between the atoms. Most metals' empty p shells aren't projected on, so their neighbours' counts and shares take in part of that weight.", "The d shell of Y is wide enough to take in part of the neighbours' states, so its weight in the filled states and at the Fermi level can be too high.", "These states are calculated without spin–orbit coupling, which would split Pt 5d."], "values": {"filled_shells": {"Y 4d": {"electrons_per_atom": 1.9, "centre_eV": -1.99, "lower_mark_eV": -6.0, "upper_mark_eV": -0.3}, "Pt 5d": {"electrons_per_atom": 8.9, "centre_eV": -3.53, "lower_mark_eV": -4.7, "upper_mark_eV": -2.3}, "Ga 4s": {"electrons_per_atom": 1.1, "centre_eV": -6.39, "lower_mark_eV": -8.3, "upper_mark_eV": -2.5}, "Ga 4p": {"electrons_per_atom": 2.4, "centre_eV": -2.1, "lower_mark_eV": -5.6, "upper_mark_eV": -0.4}}, "states_at_the_fermi_level_per_eV_per_atom": 0.47, "mean_states_per_eV_per_atom_in_ranges_from_the_fermi_level": {"−1.5 to 0 eV": 0.71, "−0.3 to 0 eV": 0.53, "0 to 0.3 eV": 0.47, "0 to 1.5 eV": 0.54}, "shares_at_the_fermi_level_percent": {"Y 4d": 59, "Ga 4p": 28, "Pt 5d": 6, "Ga 4s": 1, "the rest": 6}, "states_at_the_fermi_level_per_eV_per_atom_of_its_element": {"Y 4d": 0.64, "Pt 5d": 0.21, "Ga 4s": 0.016, "Ga 4p": 0.3}}, "structure": {"cell": {"a": 10.664, "b": 4.321, "c": 14.245, "beta": 109.63}, "sites": [["Y", "4i", 0.0332, 0, 0.382], ["Y", "4i", 0.1049, 0, 0.9241], ["Y", "4i", 0.2393, 0, 0.2338], ["Pt", "4i", 0.2518, 0, 0.613], ["Ga", "4i", 0.3611, 0, 0.4628], ["Ga", "4i", 0.3915, 0, 0.9243], ["Ga", "4i", 0.4711, 0, 0.7705]], "relaxed_in": "r²SCAN", "starting_structure": "a calculated one from the Alexandria database"}, "ground_state": {"method": "r²SCAN", "program": "our DFT code", "energy_above_hull_meV_per_atom": 14, "magnetic_order": "none"}, "notes_on_the_results": {"notes": ["Within 1.5 eV of the Fermi level the density of states, per eV and atom and averaged over about 0.1 eV, is highest (0.95) at −0.50 eV. It stays above half of that from −1.83 to −0.12 eV, which reaches beyond those 1.5 eV. Within 1.5 eV of the Fermi level it is lowest (0.37) at +1.45 eV."]}, "run_times": {"this_property": ["Our DFT code, r²SCAN single point with density of states (14 atoms, 9×9×9 k-mesh, 17×17×17 k-mesh for the density of states): 3.6 min on 16 vCPUs (AMD EPYC)."]}}